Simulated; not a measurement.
{"formula": "Sc2AlSnC", "space_group": "P4/mmm", "property": "plasma frequency and Fermi velocity", "method": {"name": "r²SCAN", "program": "The DFT code and BoltzTraP2 26.3.1", "known_error": "In our tests on 28 metals, its plasma frequencies missed the measured ones by 13% in the median and were mostly too high, most of all in the magnets Fe and FeSn, at 1.7 and 2.6 times the measured."}, "notes": ["BoltzTraP2 interpolated the bands from 231 irreducible k-points. The sums over the Fermi surface are at 300 K, without spin–orbit coupling. The plasma frequency is Drude's, unscreened. All electrons are taken to have one mean free path λ, which isn't calculated. Correlations that make electrons heavier are left out."], "structure": {"cell": {"a": 4.6, "c": 4.032}, "sites": [["Sc", "2e", 0, 0.5, 0.5], ["Al", "1a", 0, 0, 0], ["Sn", "1c", 0.5, 0.5, 0], ["C", "1b", 0, 0, 0.5]], "relaxed_in": "r²SCAN", "starting_structure": "a calculated one from the Alexandria database"}, "values": {"plasma_frequency_eV": 4.17, "rms_fermi_velocity_1e5_m_per_s": 4.82, "resistivity_times_mean_free_path_1e-16_ohm_m2": 14.9, "lowest_plasma_frequency_eV": 4.13, "highest_plasma_frequency_eV": 4.24, "resistivity_times_mean_free_path_along_best_axis_1e-16_ohm_m2": 13.9, "resistivity_times_mean_free_path_along_worst_axis_1e-16_ohm_m2": 15.4}, "ground_state": {"method": "r²SCAN", "program": "dft", "energy_above_hull_meV_per_atom": 82, "magnetic_order": "none"}, "notes_on_the_results": {"notes": ["The plasma frequency is 4.13 eV in the ab plane and 4.24 along c, with a root mean square of 4.17. On their own k-mesh, these sums have 0.49 states per eV and atom at the Fermi level.", "The resistivity times λ is 15.4 × 10⁻¹⁶ Ω m² in the ab plane and 13.9 along c, with a harmonic mean of 14.9."]}, "run_times": {"this_property": ["r²SCAN single point with band energies, 3 runs (5 atoms, 500 k-points): from 8 s (bands at 90 k-points) to 13 s (bands at 231 k-points) on 4 vCPUs (AMD EPYC), summing to 30 s.", "BoltzTraP2, band interpolation and Boltzmann transport, 2 runs (5 atoms, 5 bands): 8 s (90 irreducible k-points) and 8 s (231 irreducible k-points) on 4 vCPUs (AMD EPYC).", "Together these used 3.1 vCPU-minutes."]}}